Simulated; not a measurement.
{"material": "monolayer phosphorene on Cu₃Au(111)", "family": "contacts to monolayer semiconductors", "design": {"channel": "phosphorene", "contact": "Cu3Au", "face": null}, "system": "monolayer phosphorene on Cu₃Au(111)", "channel": "phosphorene", "contact": "Cu₃Au", "contact_structure": "L1₂", "contact_face": "(111)", "method": "One unstrained sheet on a slab of the contact, relaxed in r²SCAN+rVV10 by our DFT code, with 0.1 eV of Gaussian smearing, from a structure that the learned potential PET-MAD had chosen and relaxed. The free sheet's HSE06 band edges, with spin–orbit shifts from r²SCAN in VASP, are placed by the electrostatic potential at the sheet's innermost atoms. The values are the cells' weighted mean.", "check_against_measurements": {"summary": "Against published spectra of 18 monolayers on clean conductors (such as those of Bruix et al.), hole barriers were 0.20 eV off (root mean square, and 0.64 at worst), and the change from one channel to another 0.13 eV off, while three monolayer transistors' electron barriers (Xing et al. and Liu et al.) were 0.16 to 0.63 eV under the calculated ones. The change from one contact to another is much less sure: in those spectra it was 0.23 eV off, no better than predicting no change (0.20), and in devices, mostly of thicker flakes that were calculated as one sheet, it was 0.34 eV off against 0.42, a gain that rests on one laboratory's series, with only 5 of 14 large calculated changes measured at half their size or more. One more measured contact gave no result, as its relaxation didn't settle. A later comparison, with one spectrum each of MoSSe, WSSe, PtTe₂, phosphorene, arsenene and PbI₂ (such as that of Sakano et al.), was worse: their hole barriers were 0.38 eV off (0.73 for phosphorene), and a change of channel 0.41 eV, against 0.73 for predicting none. Beyond those, only the dichalcogenides of Mo and W, PtSe₂, InSe and GaSe were compared. The other properties, the metallic compounds and most of the other contacts weren't.", "properties": {"electron barrier": {"bar": "missed, with an error of 0.23 eV in a change of contact in spectra, against 0.20 for predicting no change, though it met the bar in devices and, over all the spectra, for a change of channel", "least_change_taken_as_resolved": "0.45 eV"}, "hole barrier": {"bar": "missed, with an error of 0.23 eV in a change of contact in spectra, against 0.20 for predicting no change, though it met the bar in devices and, over all the spectra, for a change of channel", "least_change_taken_as_resolved": "0.45 eV"}}, "failed": {"a barrier's change between two contacts, against spectra": "an error in a change of 0.23 eV, against a bar of 0.40 and 0.20 for predicting no change, though it beat that against devices"}}, "limits": "This is an ideal, clean and static contact to an undoped sheet, unlike a metal that is evaporated straight onto one. The free sheet's edges are moved rigidly, which leaves out the contact's screening of the gap and the mixing of their states. Barriers read from transistors can be far lower. Only pure Fe, Co and Ni have spin, and no charge density wave is looked for, though a contact's free top layer can relax into one. The sheet can shift one thin slab's work function by up to about 0.3 eV.", "caution": "Some of these results are doubtful; see the notes after them.", "definitions": "The electron barrier is the sheet's conduction edge less the Fermi level, and the hole barrier the Fermi level less its valence edge. The spacing is between the two facing planes of atoms. The work of separation parts the two without letting either relax.", "free_sheet": {"structure": "black phosphorus", "lattice_A": [3.287, 4.587], "ionisation_energy_eV": 5.432, "electron_affinity_eV": 3.915}, "values": {"electron_barrier_eV": 0.435, "hole_barrier_eV": 1.082, "work_function_of_slab_underside_eV": 4.99, "vacuum_level_change_on_adding_sheet_eV": -0.399, "rigid_work_of_separation_J_per_m2": 1.2, "spacing_between_outer_planes_A": 2.338}, "cells": [{"contact_thickness": "5 planes", "contact_strains": [0.0075, 0.0004], "area_A2": 120.59, "weight": 0.5, "values": {"electron_barrier_eV": 0.436, "hole_barrier_eV": 1.081, "work_function_of_slab_underside_eV": 4.986, "vacuum_level_change_on_adding_sheet_eV": -0.396, "rigid_work_of_separation_J_per_m2": 1.191, "spacing_between_outer_planes_A": 2.341}, "largest_force_eV_per_A": 0.022, "structure_from_learned_potential": {"cell_A": [[0.0, 9.173, 0.0], [-13.147, -4.587, 0.0], [0.0, 0.0, 27.194]], "symbols": ["P", "P", "P", "P", "P", "P", "P", "P", "P", "P", "P", "P", "P", "P", "P", "P", "P", "P", "P", "P", "P", "P", "P", "P", "P", "P", "P", "P", "P", "P", "P", "P", "Au", "Au", "Au", "Au", "Au", "Cu", "Cu", "Cu", "Cu", "Cu", "Cu", "Cu", "Cu", "Cu", "Cu", "Cu", "Cu", "Cu", "Cu", "Cu", "Au", "Au", "Au", "Au", "Au", "Cu", "Cu", "Cu", "Cu", "Cu", "Cu", "Cu", "Cu", "Cu", "Cu", "Cu", "Cu", "Cu", "Cu", "Cu", "Au", "Au", "Au", "Au", "Au", "Cu", "Cu", "Cu", "Cu", "Cu", "Cu", "Cu", "Cu", "Cu", "Cu", "Cu", "Cu", "Cu", "Cu", "Cu", "Au", "Au", "Au", "Au", "Au", "Cu", "Cu", "Cu", "Cu", "Cu", "Cu", "Cu", "Cu", "Cu", "Cu", "Cu", "Cu", "Cu", "Cu", "Cu", "Au", "Au", "Au", "Au", "Au", "Cu", "Cu", "Cu", "Cu", "Cu", "Cu", "Cu", "Cu", "Cu", "Cu", "Cu", "Cu", "Cu", "Cu", "Cu"], "positions_A": [[-19.706, 2.853, 20.134], [-18.06, 4.3, 20.194], [-18.097, 5.138, 18.09], [-19.712, 6.62, 18.006], [-19.705, 7.444, 20.134], [-18.069, 8.904, 20.094], [-18.096, 9.725, 17.956], [-19.709, 11.206, 18.005], [-16.414, 2.856, 20.076], [-14.778, 4.305, 20.02], [-14.842, 5.16, 17.881], [-16.482, 6.624, 17.96], [-16.428, 7.457, 20.1], [-14.763, 8.876, 20.122], [-14.806, 9.701, 17.981], [-16.451, 11.193, 17.934], [-13.133, 2.877, 19.972], [-11.49, 4.305, 20.017], [-11.433, 5.16, 17.879], [-13.138, 6.622, 17.81], [-13.135, 7.423, 20.023], [-11.503, 8.869, 20.132], [-11.461, 9.696, 17.993], [-13.131, 11.149, 17.829], [-9.852, 2.856, 20.082], [-8.208, 4.302, 20.194], [-8.177, 5.136, 18.09], [-9.792, 6.62, 17.959], [-9.839, 7.448, 20.1], [-8.198, 8.898, 20.097], [-8.175, 9.722, 17.962], [-9.82, 11.187, 17.943], [-2.574, 4.588, 15.626], [0.001, -0.019, 15.569], [-7.928, 4.592, 15.649], [-5.216, 0.007, 15.649], [-10.574, 0.003, 15.628], [-1.292, 6.911, 15.662], [-11.918, -2.239, 15.626], [-6.624, 6.954, 15.674], [-3.908, 2.354, 15.686], [-9.344, 2.369, 15.657], [-13.149, -0.044, 15.61], [-10.583, 4.577, 15.709], [-5.227, 4.568, 15.691], [-2.564, -0.006, 15.712], [-7.918, -0.017, 15.693], [-11.874, 2.316, 15.675], [-9.236, -2.232, 15.682], [-3.811, 6.955, 15.657], [-1.23, 2.345, 15.624], [-6.521, 2.364, 15.675], [0.0, 6.115, 13.523], [-10.517, -3.058, 13.523], [-5.259, 6.115, 13.523], [-2.629, 1.529, 13.523], [-7.888, 1.529, 13.523], [-11.832, 3.822, 13.517], [-9.203, -0.764, 13.517], [-3.944, -0.764, 13.517], [-1.315, 3.822, 13.517], [-6.573, 3.822, 13.517], [-10.517, 1.529, 13.517], [-7.888, 6.115, 13.517], [-2.629, 6.115, 13.517], [0.0, 1.529, 13.517], [-5.259, 1.529, 13.517], [-9.203, 3.822, 13.517], [-6.573, -0.764, 13.517], [-1.315, 8.409, 13.517], [-11.832, -0.764, 13.517], [-3.944, 3.822, 13.517], [-10.517, 3.058, 11.364], [-7.888, -1.529, 11.364], [-2.629, 7.644, 11.364], [0.0, 3.058, 11.364], [-5.259, 3.058, 11.364], [-9.203, 5.351, 11.37], [-6.573, 0.764, 11.37], [-1.315, 0.764, 11.37], [-11.832, 0.764, 11.37], [-3.944, 5.351, 11.37], [-7.888, 3.058, 11.37], [-5.259, -1.529, 11.37], [0.0, 7.644, 11.37], [-10.517, -1.529, 11.37], [-2.629, 3.058, 11.37], [-6.573, 5.351, 11.37], [-3.944, 0.764, 11.37], [-11.832, -3.822, 11.37], [-9.203, 0.764, 11.37], [-1.315, 5.351, 11.37], [-7.888, 4.586, 9.242], [-5.259, 0.0, 9.242], [0.0, 0.0, 9.242], [-10.517, 0.0, 9.242], [-2.629, 4.586, 9.242], [-6.573, 6.88, 9.197], [-3.944, 2.293, 9.197], [-11.832, -2.293, 9.197], [-9.203, 2.293, 9.197], [-1.315, 6.88, 9.197], [-5.259, 4.586, 9.197], [-2.629, 0.0, 9.197], [-10.517, 4.586, 9.197], [-7.888, 0.0, 9.197], [0.0, 4.586, 9.197], [-3.944, 6.88, 9.197], [-1.315, 2.293, 9.197], [-9.203, -2.293, 9.197], [-6.573, 2.293, 9.197], [-11.832, 2.293, 9.197], [-5.259, 6.115, 7.0], [-2.629, 1.529, 7.0], [-10.517, -3.058, 7.0], [-7.888, 1.529, 7.0], [0.0, 6.115, 7.0], [-3.944, -0.764, 7.099], [-1.315, 3.822, 7.099], [-9.203, -0.764, 7.099], [-6.573, 3.822, 7.099], [-11.832, 3.822, 7.099], [-2.629, 6.115, 7.099], [0.0, 1.529, 7.099], [-7.888, 6.115, 7.099], [-5.259, 1.529, 7.099], [-10.517, 1.529, 7.099], [-1.315, 8.409, 7.099], [-11.832, -0.764, 7.099], [-6.573, -0.764, 7.099], [-3.944, 3.822, 7.099], [-9.203, 3.822, 7.099]]}, "structure_after_dft": {"cell_A": [[0.0, 9.173, 0.0], [-13.147, -4.587, 0.0], [0.0, 0.0, 27.194]], "symbols": ["P", "P", "P", "P", "P", "P", "P", "P", "P", "P", "P", "P", "P", "P", "P", "P", "P", "P", "P", "P", "P", "P", "P", "P", "P", "P", "P", "P", "P", "P", "P", "P", "Au", "Au", "Au", "Au", "Au", "Cu", "Cu", "Cu", "Cu", "Cu", "Cu", "Cu", "Cu", "Cu", "Cu", "Cu", "Cu", "Cu", "Cu", "Cu", "Au", "Au", "Au", "Au", "Au", "Cu", "Cu", "Cu", "Cu", "Cu", "Cu", "Cu", "Cu", "Cu", "Cu", "Cu", "Cu", "Cu", "Cu", "Cu", "Au", "Au", "Au", "Au", "Au", "Cu", "Cu", "Cu", "Cu", "Cu", "Cu", "Cu", "Cu", "Cu", "Cu", "Cu", "Cu", "Cu", "Cu", "Cu", "Au", "Au", "Au", "Au", "Au", "Cu", "Cu", "Cu", "Cu", "Cu", "Cu", "Cu", "Cu", "Cu", "Cu", "Cu", "Cu", "Cu", "Cu", "Cu", "Au", "Au", "Au", "Au", "Au", "Cu", "Cu", "Cu", "Cu", "Cu", "Cu", "Cu", "Cu", "Cu", "Cu", "Cu", "Cu", "Cu", "Cu", "Cu"], "positions_A": [[-19.699, 2.833, 20.181], [-18.052, 4.291, 20.238], [-18.087, 5.101, 18.095], [-19.697, 6.608, 18.018], [-19.699, 7.42, 20.18], [-18.064, 8.887, 20.157], [-18.092, 9.69, 17.983], [-19.705, 11.195, 18.019], [-16.403, 2.84, 20.113], [-14.763, 4.296, 20.046], [-14.818, 5.146, 17.882], [-16.481, 6.614, 17.975], [-16.424, 7.426, 20.137], [-14.764, 8.872, 20.179], [-14.806, 9.662, 17.999], [-16.442, 11.181, 17.954], [-13.125, 2.841, 19.986], [-11.488, 4.297, 20.046], [-11.432, 5.148, 17.883], [-13.125, 6.652, 17.858], [-13.126, 7.414, 20.108], [-11.487, 8.87, 20.189], [-11.442, 9.66, 18.011], [-13.121, 11.127, 17.836], [-9.848, 2.841, 20.116], [-8.199, 4.292, 20.24], [-8.168, 5.102, 18.097], [-9.772, 6.616, 17.98], [-9.826, 7.424, 20.144], [-8.187, 8.887, 20.162], [-8.162, 9.688, 17.987], [-9.809, 11.179, 17.96], [-2.578, 4.58, 15.607], [-0.001, -0.026, 15.571], [-7.924, 4.602, 15.633], [-5.218, 0.016, 15.633], [-10.569, -0.004, 15.609], [-1.292, 6.892, 15.623], [-11.914, -2.264, 15.588], [-6.604, 6.918, 15.653], [-3.901, 2.321, 15.66], [-9.322, 2.338, 15.634], [-13.148, -0.057, 15.554], [-10.575, 4.572, 15.665], [-5.23, 4.587, 15.676], [-2.572, -0.015, 15.662], [-7.912, 0.001, 15.676], [-11.866, 2.303, 15.635], [-9.241, -2.264, 15.659], [-3.826, 6.924, 15.632], [-1.235, 2.322, 15.585], [-6.535, 2.332, 15.652], [0.0, 6.115, 13.501], [-10.517, -3.058, 13.501], [-5.259, 6.115, 13.501], [-2.629, 1.529, 13.501], [-7.888, 1.529, 13.501], [-11.832, 3.822, 13.494], [-9.203, -0.764, 13.494], [-3.944, -0.764, 13.494], [-1.315, 3.822, 13.494], [-6.573, 3.822, 13.494], [-10.517, 1.529, 13.494], [-7.888, 6.115, 13.494], [-2.629, 6.115, 13.494], [0.0, 1.529, 13.494], [-5.259, 1.529, 13.494], [-9.203, 3.822, 13.494], [-6.573, -0.764, 13.494], [-1.315, 8.409, 13.494], [-11.832, -0.764, 13.494], [-3.944, 3.822, 13.494], [-10.517, 3.058, 11.35], [-7.888, -1.529, 11.35], [-2.629, 7.644, 11.35], [0.0, 3.058, 11.35], [-5.259, 3.058, 11.35], [-9.203, 5.351, 11.36], [-6.573, 0.764, 11.36], [-1.315, 0.764, 11.36], [-11.832, 0.764, 11.36], [-3.944, 5.351, 11.36], [-7.888, 3.058, 11.36], [-5.259, -1.529, 11.36], [0.0, 7.644, 11.36], [-10.517, -1.529, 11.36], [-2.629, 3.058, 11.36], [-6.573, 5.351, 11.36], [-3.944, 0.764, 11.36], [-11.832, -3.822, 11.36], [-9.203, 0.764, 11.36], [-1.315, 5.351, 11.36], [-7.888, 4.586, 9.245], [-5.259, 0.0, 9.245], [0.0, 0.0, 9.245], [-10.517, 0.0, 9.245], [-2.629, 4.586, 9.245], [-6.573, 6.88, 9.206], [-3.944, 2.293, 9.206], [-11.832, -2.293, 9.206], [-9.203, 2.293, 9.206], [-1.315, 6.88, 9.206], [-5.259, 4.586, 9.206], [-2.629, 0.0, 9.206], [-10.517, 4.586, 9.206], [-7.888, 0.0, 9.206], [0.0, 4.586, 9.206], [-3.944, 6.88, 9.206], [-1.315, 2.293, 9.206], [-9.203, -2.293, 9.206], [-6.573, 2.293, 9.206], [-11.832, 2.293, 9.206], [-5.259, 6.115, 7.03], [-2.629, 1.529, 7.03], [-10.517, -3.058, 7.03], [-7.888, 1.529, 7.03], [0.0, 6.115, 7.03], [-3.944, -0.764, 7.115], [-1.315, 3.822, 7.115], [-9.203, -0.764, 7.115], [-6.573, 3.822, 7.115], [-11.832, 3.822, 7.115], [-2.629, 6.115, 7.115], [0.0, 1.529, 7.115], [-7.888, 6.115, 7.115], [-5.259, 1.529, 7.115], [-10.517, 1.529, 7.115], [-1.315, 8.409, 7.115], [-11.832, -0.764, 7.115], [-6.573, -0.764, 7.115], [-3.944, 3.822, 7.115], [-9.203, 3.822, 7.115]]}}, {"contact_thickness": "6 planes", "contact_strains": [0.0075, 0.0004], "area_A2": 120.59, "weight": 0.5, "values": {"electron_barrier_eV": 0.434, "hole_barrier_eV": 1.083, "work_function_of_slab_underside_eV": 4.995, "vacuum_level_change_on_adding_sheet_eV": -0.402, "rigid_work_of_separation_J_per_m2": 1.209, "spacing_between_outer_planes_A": 2.335}, "largest_force_eV_per_A": 0.023, "structure_from_learned_potential": {"cell_A": [[0.0, 9.173, 0.0], [-13.147, -4.587, 0.0], [0.0, 0.0, 29.358]], "symbols": ["P", "P", "P", "P", "P", "P", "P", "P", "P", "P", "P", "P", "P", "P", "P", "P", "P", "P", "P", "P", "P", "P", "P", "P", "P", "P", "P", "P", "P", "P", "P", "P", "Au", "Au", "Au", "Au", "Au", "Cu", "Cu", "Cu", "Cu", "Cu", "Cu", "Cu", "Cu", "Cu", "Cu", "Cu", "Cu", "Cu", "Cu", "Cu", "Au", "Au", "Au", "Au", "Au", "Cu", "Cu", "Cu", "Cu", "Cu", "Cu", "Cu", "Cu", "Cu", "Cu", "Cu", "Cu", "Cu", "Cu", "Cu", "Au", "Au", "Au", "Au", "Au", "Cu", "Cu", "Cu", "Cu", "Cu", "Cu", "Cu", "Cu", "Cu", "Cu", "Cu", "Cu", "Cu", "Cu", "Cu", "Au", "Au", "Au", "Au", "Au", "Cu", "Cu", "Cu", "Cu", "Cu", "Cu", "Cu", "Cu", "Cu", "Cu", "Cu", "Cu", "Cu", "Cu", "Cu", "Au", "Au", "Au", "Au", "Au", "Cu", "Cu", "Cu", "Cu", "Cu", "Cu", "Cu", "Cu", "Cu", "Cu", "Cu", "Cu", "Cu", "Cu", "Cu", "Au", "Au", "Au", "Au", "Au", "Cu", "Cu", "Cu", "Cu", "Cu", "Cu", "Cu", "Cu", "Cu", "Cu", "Cu", "Cu", "Cu", "Cu", "Cu"], "positions_A": [[-19.709, 2.855, 22.297], [-18.063, 4.302, 22.358], [-18.099, 5.139, 20.255], [-19.714, 6.62, 20.169], [-19.708, 7.445, 22.296], [-18.072, 8.905, 22.257], [-18.099, 9.726, 20.119], [-19.711, 11.207, 20.168], [-16.417, 2.857, 22.241], [-14.78, 4.306, 22.183], [-14.844, 5.16, 20.044], [-16.484, 6.624, 20.123], [-16.431, 7.458, 22.263], [-14.766, 8.877, 22.288], [-14.809, 9.702, 20.148], [-16.454, 11.194, 20.098], [-13.136, 2.878, 22.135], [-11.492, 4.306, 22.18], [-11.436, 5.161, 20.042], [-13.142, 6.623, 19.973], [-13.138, 7.423, 22.186], [-11.506, 8.871, 22.294], [-11.465, 9.698, 20.156], [-13.135, 11.15, 19.991], [-9.855, 2.857, 22.244], [-8.211, 4.303, 22.357], [-8.179, 5.138, 20.254], [-9.795, 6.621, 20.121], [-9.841, 7.45, 22.261], [-8.201, 8.899, 22.258], [-8.178, 9.723, 20.123], [-9.823, 11.189, 20.105], [-2.573, 4.588, 17.793], [0.002, -0.019, 17.734], [-7.927, 4.592, 17.814], [-5.216, 0.007, 17.815], [-10.572, 0.002, 17.793], [-1.289, 6.909, 17.824], [-11.917, -2.24, 17.788], [-6.624, 6.953, 17.837], [-3.907, 2.354, 17.847], [-9.343, 2.37, 17.82], [-13.148, -0.044, 17.772], [-10.582, 4.578, 17.872], [-5.227, 4.567, 17.854], [-2.563, -0.006, 17.874], [-7.918, -0.017, 17.856], [-11.872, 2.315, 17.835], [-9.237, -2.233, 17.845], [-3.81, 6.955, 17.819], [-1.23, 2.344, 17.787], [-6.52, 2.364, 17.837], [0.0, 6.115, 15.682], [-10.517, -3.058, 15.682], [-5.259, 6.115, 15.682], [-2.629, 1.529, 15.682], [-7.888, 1.529, 15.682], [-11.832, 3.822, 15.682], [-9.203, -0.764, 15.682], [-3.944, -0.764, 15.682], [-1.315, 3.822, 15.682], [-6.573, 3.822, 15.682], [-10.517, 1.529, 15.682], [-7.888, 6.115, 15.682], [-2.629, 6.115, 15.682], [0.0, 1.529, 15.682], [-5.259, 1.529, 15.682], [-9.203, 3.822, 15.682], [-6.573, -0.764, 15.682], [-1.315, 8.409, 15.682], [-11.832, -0.764, 15.682], [-3.944, 3.822, 15.682], [-10.517, 3.058, 13.53], [-7.888, -1.529, 13.53], [-2.629, 7.644, 13.53], [0.0, 3.058, 13.53], [-5.259, 3.058, 13.53], [-9.203, 5.351, 13.527], [-6.573, 0.764, 13.527], [-1.315, 0.764, 13.527], [-11.832, 0.764, 13.527], [-3.944, 5.351, 13.527], [-7.888, 3.058, 13.527], [-5.259, -1.529, 13.527], [0.0, 7.644, 13.527], [-10.517, -1.529, 13.527], [-2.629, 3.058, 13.527], [-6.573, 5.351, 13.527], [-3.944, 0.764, 13.527], [-11.832, -3.822, 13.527], [-9.203, 0.764, 13.527], [-1.315, 5.351, 13.527], [-7.888, 4.586, 11.366], [-5.259, 0.0, 11.366], [0.0, 0.0, 11.366], [-10.517, 0.0, 11.366], [-2.629, 4.586, 11.366], [-6.573, 6.88, 11.371], [-3.944, 2.293, 11.371], [-11.832, -2.293, 11.371], [-9.203, 2.293, 11.371], [-1.315, 6.88, 11.371], [-5.259, 4.586, 11.371], [-2.629, 0.0, 11.371], [-10.517, 4.586, 11.371], [-7.888, 0.0, 11.371], [0.0, 4.586, 11.371], [-3.944, 6.88, 11.371], [-1.315, 2.293, 11.371], [-9.203, -2.293, 11.371], [-6.573, 2.293, 11.371], [-11.832, 2.293, 11.371], [-5.259, 6.115, 9.244], [-2.629, 1.529, 9.244], [-10.517, -3.058, 9.244], [-7.888, 1.529, 9.244], [0.0, 6.115, 9.244], [-3.944, -0.764, 9.199], [-1.315, 3.822, 9.199], [-9.203, -0.764, 9.199], [-6.573, 3.822, 9.199], [-11.832, 3.822, 9.199], [-2.629, 6.115, 9.199], [0.0, 1.529, 9.199], [-7.888, 6.115, 9.199], [-5.259, 1.529, 9.199], [-10.517, 1.529, 9.199], [-1.315, 8.409, 9.199], [-11.832, -0.764, 9.199], [-6.573, -0.764, 9.199], [-3.944, 3.822, 9.199], [-9.203, 3.822, 9.199], [-2.629, 7.644, 7.0], [0.0, 3.058, 7.0], [-7.888, -1.529, 7.0], [-5.259, 3.058, 7.0], [-10.517, 3.058, 7.0], [-1.315, 0.764, 7.101], [-11.832, 0.764, 7.101], [-6.573, 0.764, 7.101], [-3.944, 5.351, 7.101], [-9.203, 5.351, 7.101], [0.0, 7.644, 7.101], [-10.517, -1.529, 7.101], [-5.259, -1.529, 7.101], [-2.629, 3.058, 7.101], [-7.888, 3.058, 7.101], [-11.832, -3.822, 7.101], [-9.203, 0.764, 7.101], [-3.944, 0.764, 7.101], [-1.315, 5.351, 7.101], [-6.573, 5.351, 7.101]]}, "structure_after_dft": {"cell_A": [[0.0, 9.173, 0.0], [-13.147, -4.587, 0.0], [0.0, 0.0, 29.358]], "symbols": ["P", "P", "P", "P", "P", "P", "P", "P", "P", "P", "P", "P", "P", "P", "P", "P", "P", "P", "P", "P", "P", "P", "P", "P", "P", "P", "P", "P", "P", "P", "P", "P", "Au", "Au", "Au", "Au", "Au", "Cu", "Cu", "Cu", "Cu", "Cu", "Cu", "Cu", "Cu", "Cu", "Cu", "Cu", "Cu", "Cu", "Cu", "Cu", "Au", "Au", "Au", "Au", "Au", "Cu", "Cu", "Cu", "Cu", "Cu", "Cu", "Cu", "Cu", "Cu", "Cu", "Cu", "Cu", "Cu", "Cu", "Cu", "Au", "Au", "Au", "Au", "Au", "Cu", "Cu", "Cu", "Cu", "Cu", "Cu", "Cu", "Cu", "Cu", "Cu", "Cu", "Cu", "Cu", "Cu", "Cu", "Au", "Au", "Au", "Au", "Au", "Cu", "Cu", "Cu", "Cu", "Cu", "Cu", "Cu", "Cu", "Cu", "Cu", "Cu", "Cu", "Cu", "Cu", "Cu", "Au", "Au", "Au", "Au", "Au", "Cu", "Cu", "Cu", "Cu", "Cu", "Cu", "Cu", "Cu", "Cu", "Cu", "Cu", "Cu", "Cu", "Cu", "Cu", "Au", "Au", "Au", "Au", "Au", "Cu", "Cu", "Cu", "Cu", "Cu", "Cu", "Cu", "Cu", "Cu", "Cu", "Cu", "Cu", "Cu", "Cu", "Cu"], "positions_A": [[-19.701, 2.838, 22.329], [-18.054, 4.295, 22.384], [-18.089, 5.111, 20.242], [-19.704, 6.61, 20.166], [-19.705, 7.425, 22.328], [-18.069, 8.889, 22.307], [-18.096, 9.69, 20.132], [-19.704, 11.198, 20.166], [-16.407, 2.844, 22.262], [-14.765, 4.296, 22.188], [-14.823, 5.153, 20.028], [-16.482, 6.621, 20.127], [-16.429, 7.429, 22.293], [-14.768, 8.875, 22.341], [-14.81, 9.659, 20.154], [-16.447, 11.177, 20.104], [-13.129, 2.84, 22.122], [-11.494, 4.297, 22.188], [-11.435, 5.154, 20.028], [-13.129, 6.657, 20.014], [-13.13, 7.419, 22.276], [-11.491, 8.874, 22.349], [-11.446, 9.657, 20.164], [-13.126, 11.122, 19.976], [-9.852, 2.845, 22.264], [-8.205, 4.296, 22.386], [-8.173, 5.112, 20.244], [-9.779, 6.624, 20.132], [-9.83, 7.427, 22.298], [-8.19, 8.888, 22.311], [-8.165, 9.688, 20.135], [-9.812, 11.175, 20.109], [-2.578, 4.581, 17.764], [-0.001, -0.027, 17.73], [-7.924, 4.602, 17.79], [-5.219, 0.016, 17.789], [-10.568, -0.004, 17.765], [-1.289, 6.89, 17.781], [-11.911, -2.267, 17.742], [-6.603, 6.918, 17.806], [-3.903, 2.323, 17.813], [-9.321, 2.336, 17.788], [-13.148, -0.059, 17.709], [-10.574, 4.573, 17.82], [-5.231, 4.588, 17.83], [-2.572, -0.014, 17.818], [-7.911, 0.002, 17.83], [-11.867, 2.302, 17.791], [-9.239, -2.263, 17.812], [-3.826, 6.923, 17.786], [-1.237, 2.319, 17.74], [-6.538, 2.332, 17.805], [0.0, 6.115, 15.654], [-10.517, -3.058, 15.654], [-5.259, 6.115, 15.654], [-2.629, 1.529, 15.654], [-7.888, 1.529, 15.654], [-11.832, 3.822, 15.652], [-9.203, -0.764, 15.652], [-3.944, -0.764, 15.652], [-1.315, 3.822, 15.652], [-6.573, 3.822, 15.652], [-10.517, 1.529, 15.652], [-7.888, 6.115, 15.652], [-2.629, 6.115, 15.652], [0.0, 1.529, 15.652], [-5.259, 1.529, 15.652], [-9.203, 3.822, 15.652], [-6.573, -0.764, 15.652], [-1.315, 8.409, 15.652], [-11.832, -0.764, 15.652], [-3.944, 3.822, 15.652], [-10.517, 3.058, 13.515], [-7.888, -1.529, 13.515], [-2.629, 7.644, 13.515], [0.0, 3.058, 13.515], [-5.259, 3.058, 13.515], [-9.203, 5.351, 13.513], [-6.573, 0.764, 13.513], [-1.315, 0.764, 13.513], [-11.832, 0.764, 13.513], [-3.944, 5.351, 13.513], [-7.888, 3.058, 13.513], [-5.259, -1.529, 13.513], [0.0, 7.644, 13.513], [-10.517, -1.529, 13.513], [-2.629, 3.058, 13.513], [-6.573, 5.351, 13.513], [-3.944, 0.764, 13.513], [-11.832, -3.822, 13.513], [-9.203, 0.764, 13.513], [-1.315, 5.351, 13.513], [-7.888, 4.586, 11.367], [-5.259, 0.0, 11.367], [0.0, 0.0, 11.367], [-10.517, 0.0, 11.367], [-2.629, 4.586, 11.367], [-6.573, 6.88, 11.378], [-3.944, 2.293, 11.378], [-11.832, -2.293, 11.378], [-9.203, 2.293, 11.378], [-1.315, 6.88, 11.378], [-5.259, 4.586, 11.378], [-2.629, 0.0, 11.378], [-10.517, 4.586, 11.378], [-7.888, 0.0, 11.378], [0.0, 4.586, 11.378], [-3.944, 6.88, 11.378], [-1.315, 2.293, 11.378], [-9.203, -2.293, 11.378], [-6.573, 2.293, 11.378], [-11.832, 2.293, 11.378], [-5.259, 6.115, 9.262], [-2.629, 1.529, 9.262], [-10.517, -3.058, 9.262], [-7.888, 1.529, 9.262], [0.0, 6.115, 9.262], [-3.944, -0.764, 9.223], [-1.315, 3.822, 9.223], [-9.203, -0.764, 9.223], [-6.573, 3.822, 9.223], [-11.832, 3.822, 9.223], [-2.629, 6.115, 9.223], [0.0, 1.529, 9.223], [-7.888, 6.115, 9.223], [-5.259, 1.529, 9.223], [-10.517, 1.529, 9.223], [-1.315, 8.409, 9.223], [-11.832, -0.764, 9.223], [-6.573, -0.764, 9.223], [-3.944, 3.822, 9.223], [-9.203, 3.822, 9.223], [-2.629, 7.644, 7.049], [0.0, 3.058, 7.049], [-7.888, -1.529, 7.049], [-5.259, 3.058, 7.049], [-10.517, 3.058, 7.049], [-1.315, 0.764, 7.134], [-11.832, 0.764, 7.134], [-6.573, 0.764, 7.134], [-3.944, 5.351, 7.134], [-9.203, 5.351, 7.134], [0.0, 7.644, 7.134], [-10.517, -1.529, 7.134], [-5.259, -1.529, 7.134], [-2.629, 3.058, 7.134], [-7.888, 3.058, 7.134], [-11.832, -3.822, 7.134], [-9.203, 0.764, 7.134], [-3.944, 0.764, 7.134], [-1.315, 5.351, 7.134], [-6.573, 5.351, 7.134]]}}], "notes_on_the_results": {"notes": ["the sheet is chemically bound, by over 1 J/m², so mixed states may lie in its gap, and the barriers only say where the free sheet's edges would lie"]}, "run_times": ["starting structure from the learned potential PET-MAD, 2 runs (132 to 152 atoms): 78 to 96 s each on 16 vCPUs (AMD EPYC).", "r²SCAN+rVV10 relaxation in our DFT code, 2 runs (132 to 152 atoms): 957 to 1,011 s each on 60 vCPUs (AMD EPYC).", "r²SCAN+rVV10 single point in our DFT code, 2 runs (132 to 152 atoms): 197 to 309 s each on 60 vCPUs (AMD EPYC).", "r²SCAN+rVV10 single points on the whole and its two parts in our DFT code, 2 runs (132 to 152 atoms): 511 to 653 s each on 60 vCPUs (AMD EPYC)."]}